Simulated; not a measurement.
{"step": "As• + HF → As–F + H", "site": "a dangling bond on As, backed by one As, one Ga and one In", "place": "1.3 Å into the In₀.₅Ga₀.₅As from interface 1, the upper As-terminated (001) face of In₀.₅Ga₀.₅As under Al₂O₃", "stack": "Al₂O₃ on As-terminated In₀.₅Ga₀.₅As(001)", "series": ["a molecule that passivates one dangling bond and frees an H atom (at H105, a dangling bond on As, backed by one As, one Ga and one In) in a stack of Al₂O₃ on As-terminated In₀.₅Ga₀.₅As(001), by the molecule", "the step X• + HF → X–F + H (X is the site's own atom), at the dangling bonds in a stack of Al₂O₃ on As-terminated In₀.₅Ga₀.₅As(001)"], "model": "The clean cell has 247 atoms and is 11.8 × 11.7 Å in the plane. It repeats 20 Å of In₀.₅Ga₀.₅As and 12 Å of amorphous Al₂O₃, with no vacuum. The cell is a periodic stack of 20 Å of In₀.₅Ga₀.₅As(001), at its own r²SCAN lattice in the plane, and 12 Å of amorphous Al₂O₃, of about 3.2 g/cm³. The alloy is ordered, with In and Ga in alternate planes that are normal to the interface. The channel's two faces have 13 As–Al and 4 As–H bonds, and 4 As–As between their own atoms. The film has just enough oxygen to close every shell. The learned potentials NEP89 and PET-MAD melted the film and cooled it over about 110 ps, with restraints that kept the faces' chosen bonds, the layers and a small dipole, and kept it from crystallising. It was chosen from several such quenches for a clean gap and a weak field in the channel, in r²SCAN. r²SCAN made and undid 12 defects in it, to let it settle, and relaxed its atoms and its period. A real interface has many local structures, and this is only one model. Its faces' As was allowed to bond to the film's metal but not to O, which sets a large dipole. Seven As atoms there are threefold. In HSE06 the film's bands, and probably its defects' levels with them, lie 1.7 eV lower against the channel than on a cation-terminated (001) face, and the barrier for electrons is 1.1 eV in place of 2.8. Measured barriers are nearer the latter.", "method": "Plane-wave PAW DFT in our DFT code, with waves that fade out about a cutoff of 510 eV and end at 561, the one k-point (¼, ¼, ¼) and 0.01 eV of Gaussian smearing. A model of springs sketched routes for this step, with its possible partners and the sides from which they meet. PET-MAD and another learned potential followed those, and proposed 8 routes. The meta-GGA r²SCAN took a single point at each one's top, and relaxed the ends of each, with all atoms free in a fixed lattice. It ran a climbing-image nudged elastic band of five inner images on 2 of them, and the one with about the lowest top is given, with a preference for the named bonds and for low ends. The screened hybrid HSE06 then relaxed that route's ends and band again. The values in the double range-separated hybrid HISS and the long-range corrected hybrid LC-ωPBE are single points on HSE06's structures. The values in r²SCAN+rVV10 and the GGA RPBE are single points on r²SCAN's structures. The periodic images of each stage's fitted dipole are removed by this study's own model of layered dielectrics. Every functional's start, top and end were solved with a search for lower electronic states. This is one step at one site of one model, and another mechanism can be lower. The energies have no vibrations, tunnelling or temperature.", "known_errors": "Against 10 measured activation energies of H₂'s reaction with dangling bonds and of the H's loss, with zero-point terms, HSE06 was 0.35 eV off on average (16% of their size). That missed our marks, but beat predicting no change between like cases. The others' mean misses were: HISS 0.36 eV (17%), r²SCAN 0.39 eV (18%). At the Si and Ge of a channel, its barriers counted from H₂ in the gas were on average 0.33 eV too low (21%), and its energies to free an H atom 0.48 eV too high (18%). Some of the measured barriers count from H₂ dissolved in the oxide, which could move that first error by 0.1 eV (6%) either way. Those are all in Si, SiGe, SiC or SiO₂, and no other material's, passivant's or step's energy was checked. In 124 cases, VASP's r²SCAN barrier on the same structures differed by 0.01 eV on average (0.9%). A site alone was relaxed once from the clean stack's structure, with no search for lower forms. ", "notes": ["In HSE06 and r²SCAN the H that is given off ends bonded to Al135, and not as a free atom.", "In HSE06 and r²SCAN the program warned that an end may lie above its minimum, which would make the barrier from it too low.", "In HSE06 and r²SCAN an atom over 5 Å away moves by over 0.4 Å between the ends, so the energies may include a change in the stack itself.", "In HSE06 the path passes a well of at least 1.19 eV, so it is more than one step, and only one of its tops was climbed.", "In HSE06 the path dips at least 1.19 eV under its start on that side of the top, so the barrier from that dip is higher.", "In r²SCAN the path from the end has to climb at least 1.31 eV out of a well past the top, which is more than its barrier. So no rate is given that way.", "In r²SCAN the path passes a well of at least 1.31 eV, so it is more than one step, and only one of its tops was climbed.", "In r²SCAN the path dips at least 1.31 eV under its start on that side of the top, so the barrier from that dip is higher.", "In HSE06, HISS, LC-ωPBE, r²SCAN, r²SCAN+rVV10 and RPBE the end has spin or a change of bonds elsewhere in the stack. Its energy then depends on this thin cell, so no barrier or reaction energy uses it."], "conventions": "The reaction energy is the end's less the start's. Each is this route's own local minimum, with the reactants or the products side by side, and their lowest form can lie well under it. Atoms keep their numbers in the clean stack, but for added ones and the site's own H, which follow those, and z runs across the layers. Each near atom is given in one periodic image, so a bond may cross the cell's edge. An IAO charge is an atom's charge in our DFT code's intrinsic atomic orbitals.", "bonds_in_HSE06": {"broken": ["Al135–O214", "O172–Al179", "Al184–O221", "F248–H249"], "formed": ["As98–Al179", "As99–F248", "Al118–O183", "Al135–H249", "O206–Al234", "O219–Al236"]}, "agreement_of_the_functionals": {"spread_of_the_barrier": "0.45 eV, or 32% of HSE06's barrier"}, "paths": {"HSE06": {"distance_along_it_angstrom": [0.0, 2.49, 4.12, 6.87, 9.92, 12.31, 14.75], "uncorrected_energy_eV": [0.0, -0.98, -1.19, 1.39, 0.7, 0.64, 0.27], "lengths_angstrom": {"As98–Al179": [3.45, 3.54, 3.64, 3.44, 3.44, 2.57, 2.54], "As99–F248": [3.09, 3.73, 3.95, 2.03, 1.77, 1.88, 1.79], "Al118–O183": [2.65, 2.59, 2.68, 2.65, 2.66, 2.51, 2.18], "Al135–O214": [1.91, 1.93, 1.93, 1.91, 1.9, 1.9, 3.38], "Al135–H249": [5.33, 4.81, 4.4, 4.15, 2.91, 2.69, 1.6], "O172–Al179": [1.86, 1.84, 1.84, 1.86, 1.86, 2.89, 2.86], "Al184–O221": [1.92, 1.9, 1.86, 1.93, 1.93, 2.3, 2.57], "O206–Al234": [2.62, 2.78, 2.73, 2.6, 2.61, 2.22, 2.14], "O219–Al236": [2.6, 2.6, 2.6, 2.61, 2.6, 2.03, 2.1], "F248–H249": [0.96, 2.64, 3.4, 2.4, 2.4, 2.39, 2.62]}}, "r²SCAN": {"distance_along_it_angstrom": [0.0, 2.71, 5.52, 8.61, 11.69, 14.09, 16.48], "uncorrected_energy_eV": [0.0, -1.31, -1.26, 1.22, 0.65, 0.56, 0.19], "lengths_angstrom": {"As98–Al179": [3.43, 3.56, 3.61, 3.43, 3.41, 2.56, 2.53], "As99–F248": [3.09, 3.91, 4.03, 2.1, 1.78, 1.9, 1.8], "Al118–O183": [2.67, 2.56, 2.72, 2.67, 2.67, 2.52, 2.18], "Al135–O214": [1.9, 1.9, 1.9, 1.91, 1.91, 1.92, 3.36], "Al135–H249": [5.32, 4.54, 4.34, 4.15, 2.9, 2.65, 1.59], "O172–Al179": [1.86, 1.85, 1.85, 1.86, 1.87, 2.89, 2.85], "Al184–O221": [1.92, 1.93, 1.81, 1.94, 1.93, 2.37, 2.57], "O206–Al234": [2.61, 2.84, 2.67, 2.58, 2.58, 2.19, 2.14], "O219–Al236": [2.6, 2.64, 2.61, 2.61, 2.59, 2.03, 2.09], "F248–H249": [0.97, 3.09, 3.66, 2.44, 2.4, 2.39, 2.62]}}}, "hydrogen's_vibrations_in_r²SCAN": {"moving_atoms_with_all_others_held": ["H249"], "harmonic_modes_per_cm": {"start": [604, 664, 2985], "top": [566, 681, 2144], "end": [543, 715, 1827]}, "note": "The top's unstable mode needs atoms that are held here, so it isn't among these, and the top's zero-point term keeps a mode too many.", "zero_point_energy_to_add_eV": {"barrier": {"H": -0.053, "D": -0.038}, "reverse_barrier": {"H": 0.019, "D": 0.013}, "reaction_energy": {"H": -0.072, "D": -0.051}}}, "electrons_in_HSE06": {"gap of In₀.₅Ga₀.₅As, eV": 0.52, "start": {"iao_charges": {"F248": -0.46, "H249": 0.41, "As99": -0.23}, "hirshfeld_spins": {"As104": 0.58}, "localised orbitals over the valence edge of In₀.₅Ga₀.₅As": [{"eV": 0.59, "spin": "down", "filling": 0.0, "largest_shares": {"As104": 0.46}}]}, "top": {"iao_charges": {"F248": -0.62, "H249": -0.03, "As99": 0.41}, "hirshfeld_spins": {"As97": 0.34, "As99": 0.1, "In91": 0.1, "F248": 0.09}, "localised orbitals over the valence edge of In₀.₅Ga₀.₅As": [{"eV": 0.15, "spin": "down", "filling": 0.0, "largest_shares": {"As97": 0.27, "In91": 0.09, "As99": 0.08, "F248": 0.06}}]}, "end": {"iao_charges": {"F248": -0.5, "H249": -0.23, "As99": 0.54}, "hirshfeld_spins": {"As4": 0.67}}}, "ends_in_HSE06": {"start": [{"atom": "F248", "bonds_angstrom": {"H249": 0.957}}, {"atom": "H249", "bonds_angstrom": {"F248": 0.957}}, {"atom": "As99", "bonds_angstrom": {"As104": 2.43, "Ga92": 2.563, "In91": 2.627}, "bond_angles_degrees": [97.2, 108.5, 109.2]}], "end": [{"atom": "F248", "bonds_angstrom": {"As99": 1.79}}, {"atom": "H249", "bonds_angstrom": {"Al135": 1.596}}, {"atom": "As99", "bonds_angstrom": {"F248": 1.79, "As104": 2.458, "Ga92": 2.621, "In91": 2.649}, "bond_angles_degrees": [95.1, 104.3, 106.4, 109.6, 116.0, 122.6]}]}, "near_atoms_in_HSE06_angstrom": {"start": {"H249": [0.57, 1.55, 0.42], "As99": [-0.16, 0.48, -1.3], "F248": [0.89, 2.18, 1.06], "O229": [-0.53, -1.13, 2.57], "Al200": [1.21, -1.68, 2.0], "O170": [1.73, -0.03, 2.41], "O153": [0.49, -2.86, 0.71], "As104": [-2.05, 1.98, -1.57], "In91": [-1.21, -1.61, -2.5], "Al185": [0.16, 0.34, 3.34], "O217": [-1.24, 1.37, 2.82], "Ga92": [1.8, 1.32, -2.72], "O128": [2.91, -2.35, 1.51], "Al135": [2.1, -3.56, 0.4], "Al190": [-0.25, 2.9, 3.3], "Al119": [3.21, 0.82, 2.98], "As100": [3.72, 2.11, -1.18], "O228": [1.02, 1.89, 3.98], "O222": [0.16, 4.31, 2.42], "In89": [-0.91, 4.2, -2.51], "As83": [0.5, 2.77, -4.24], "As88": [-2.81, -0.36, -4.17], "As81": [0.44, -3.2, -3.88], "As84": [3.05, -0.35, -4.1], "As97": [1.25, 4.86, -1.22], "Al113": [0.63, 5.33, 1.09], "O232": [3.83, 2.53, 2.98], "In95": [4.55, -1.78, -2.5], "As98": [3.65, -3.97, -1.3], "O214": [1.84, -5.0, 1.62], "O201": [3.6, 4.59, 1.29], "Al184": [1.8, -4.29, 3.73], "Al234": [-0.11, -1.41, 6.28], "Al179": [3.57, -5.55, 1.76], "O172": [3.49, -4.85, 3.48], "O221": [2.31, -4.21, 5.58], "O219": [-4.97, -4.96, 3.6], "Al236": [-5.33, -5.75, 1.14], "O183": [-0.62, -0.8, 7.87], "O206": [0.06, -3.85, 7.21], "Al118": [-1.01, -1.79, 10.3]}, "top, those over 0.1 Å from the start": {"H249": [0.0, 0.0, 0.0], "As99": [-0.14, 0.63, -1.37], "F248": [0.63, 2.27, -0.44], "As104": [-2.23, 1.96, -1.11], "Ga92": [1.97, 1.3, -2.74], "O222": [0.23, 4.15, 2.29], "In89": [-1.07, 3.96, -2.43], "As97": [1.03, 5.07, -1.31]}, "end, those over 0.1 Å from the start": {"H249": [1.9, -1.28, -1.18], "As99": [-0.22, 0.44, -1.6], "F248": [0.13, 0.14, 0.13], "O170": [1.72, 0.01, 2.51], "As104": [-2.15, 1.9, -1.18], "In91": [-1.27, -1.8, -2.55], "Al185": [0.15, 0.27, 3.48], "O217": [-1.25, 1.31, 2.91], "Ga92": [1.96, 1.28, -2.79], "O128": [2.91, -2.11, 1.31], "Al135": [2.08, -2.58, -0.28], "Al190": [-0.32, 2.83, 3.37], "O228": [0.93, 1.84, 4.12], "O222": [0.15, 4.01, 2.23], "In89": [-1.02, 3.93, -2.46], "As83": [0.5, 2.66, -4.25], "As81": [0.46, -3.33, -3.88], "As84": [3.11, -0.5, -4.1], "As97": [1.19, 4.64, -1.25], "Al113": [0.64, 5.19, 1.06], "O232": [3.75, 2.62, 2.96], "In95": [4.69, -1.89, -2.48], "As98": [3.55, -4.15, -1.27], "O214": [1.83, -5.31, 1.69], "O201": [3.78, 4.62, 0.92], "Al184": [1.75, -4.5, 3.29], "Al234": [-0.05, -1.65, 6.42], "Al179": [3.5, -5.45, 0.91], "O172": [3.43, -4.71, 3.66], "O221": [2.28, -4.19, 5.78], "O219": [-5.1, -4.98, 3.4], "Al236": [-5.36, -5.69, 1.44], "O183": [-0.62, -0.89, 8.03], "O206": [0.08, -3.65, 7.18], "Al118": [-0.98, -1.65, 10.04]}}, "other_routes_in_r²SCAN": ["Its top lies 0.92 eV under the given one's, and in it As99–F248 doesn't change as named."], "run_times": ["r²SCAN relaxation in our DFT code (247 atoms): 162 s on 16 vCPUs (AMD EPYC).", "r²SCAN single point with a search for lower states in our DFT code, 2 runs (246 to 247 atoms): 108 to 574 s each on 32 vCPUs (AMD EPYC, Intel Xeon).", "sketches of the reaction's routes from a model of springs: 5 s on 2 vCPUs (AMD EPYC).", "searches for saddles and their ends with a learned potential, and not DFT (248 atoms): 137 s on one shared H100.", "r²SCAN single point in our DFT code, 8 runs (248 atoms): 158 to 479 s each on 16 vCPUs (AMD EPYC, AMD EPYC 9755, Intel Xeon).", "r²SCAN relaxation of a reaction's end in our DFT code, 13 runs (246 to 248 atoms): 328 to 1,279 s each on 16 vCPUs (AMD EPYC, AMD EPYC 9R45, Intel Xeon).", "search of the reaction's routes with the learned potential PET-MAD (248 atoms): 1,206 s on 16 vCPUs (AMD EPYC).", "r²SCAN relaxation of a reaction's end in our DFT code, 7 runs (247 to 248 atoms): 21 to 45 s each on one H100.", "r²SCAN elastic band in our DFT code, 2 runs (248 atoms): 101 to 420 s each on one H100.", "r²SCAN single point with a search for lower states in our DFT code, 4 runs (247 to 248 atoms): 18 to 28 s each on one H100.", "HSE06 relaxation in our DFT code (247 atoms): 280 s on 32 vCPUs (AMD EPYC).", "HSE06 single point with a search for lower states in our DFT code (247 atoms): 54 s on one H200.", "HSE06 relaxation of a reaction's end in our DFT code, 4 runs (246 to 248 atoms): 25 to 50 s each on one H100.", "HSE06 elastic band in our DFT code (248 atoms): 1,997 s on one H100.", "HSE06 single point with a search for lower states in our DFT code, 5 runs (246 to 248 atoms): 55 to 129 s each on one H100.", "HISS single point with a search for lower states in our DFT code, 5 runs (246 to 248 atoms): 69 to 145 s each on one H100.", "HISS single point with a search for lower states in our DFT code (247 atoms): 81 s on one H200.", "RPBE single point with a search for lower states in our DFT code, 4 runs (247 to 248 atoms): 16 to 23 s each on one H100.", "RPBE single point with a search for lower states in our DFT code, 2 runs (246 to 247 atoms): 78 to 324 s each on 32 vCPUs (AMD EPYC, Intel Xeon).", "r²SCAN+rVV10 single point with a search for lower states in our DFT code, 4 runs (247 to 248 atoms): 19 to 29 s each on one H100.", "r²SCAN+rVV10 single point with a search for lower states in our DFT code, 2 runs (246 to 247 atoms): 88 to 630 s each on 32 vCPUs (AMD EPYC, Intel Xeon).", "LC-ωPBE single point with a search for lower states in our DFT code, 5 runs (246 to 248 atoms): 131 to 251 s each on one H100.", "LC-ωPBE single point with a search for lower states in our DFT code (247 atoms): 117 s on one H200.", "r²SCAN displacements of hydrogen in our DFT code, 3 runs (248 atoms): 972 to 1,665 s each on 16 vCPUs (Intel Xeon)."]}